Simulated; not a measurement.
{"formula": "C11H15CuN3O5", "space_group": "P-1", "property": "Bader charges", "method": {"name": "r²SCAN+rVV10, with Bader's analysis of the density", "program": "our DFT code", "known_error": "In our tests on over 100 crystals, our DFT code's and VASP's mean charges of an element differed by 0.01 e in the median, and by about 0.3 e at most, in perchlorates, where our DFT code's match a calculation with all the electrons."}, "notes": ["Sites are numbered by element in the order of the structure's list, and are given only where an element's atoms differ by 0.05 e or more.", "A Bader charge is not an oxidation state: in a salt it's usually smaller, and in an alloy it also counts how the atoms share the space.", "Our own script averages the atoms' charges, and gives any maximum of the density on a bond between two like atoms of a non-metal or metalloid to those atoms.", "The remaining notes are on the crystal's structure and ground state.", "r²SCAN binds monovalent Cu in oxides too weakly against divalent Cu and the metal, by about 0.1 eV for each Cu atom in our test against measurement. So it makes Cu₂O unstable against CuO and Cu, though the real one is stable.", "Without a U, the gap in r²SCAN+rVV10 of a compound with moments on an open d shell can be several times too narrow.", "r²SCAN+rVV10 can choose the wrong magnetic order, or give one to a crystal that really has none."], "caution": "The crystal's structure or ground state is in some doubt; see the notes after the results.", "values": {"mean_charges_e": {"N": -1.31, "H": 0.25, "Cu": 1.18, "C": 0.48, "O": -1.25}, "charges_of_unlike_sites_e": {"N1": -1.31, "N2": -1.35, "N3": -1.27, "H1": 0.64, "H2": 0.65, "H3": 0.49, "H4": 0.47, "H5": 0.5, "H6": 0.5, "H7": 0.04, "H8": 0.05, "H9": 0.05, "H10": 0.08, "H11": 0.03, "H12": 0.03, "H13": 0.07, "H14": 0.05, "H15": 0.1, "C1": 1.72, "C2": 2.01, "C3": 0.33, "C4": -0.02, "C5": 0.7, "C6": -0.02, "C7": -0.04, "C8": -0.05, "C9": 0.67, "C10": -0.01, "C11": -0.04, "O1": -1.24, "O2": -1.22, "O3": -1.29, "O4": -1.29, "O5": -1.21}, "mean_basin_volumes_Å3": {"N": 16.0, "H": 4.8, "Cu": 11.5, "C": 8.7, "O": 15.6}}, "structure": {"cell": {"a": 7.34, "b": 8.38, "c": 10.66, "alpha": 91.72, "beta": 99.55, "gamma": 105.69}, "sites": [["N", "2i", 0.1473, 0.0433, 0.3749], ["N", "2i", 0.1818, 0.3025, 0.2979], ["N", "2i", 0.3135, 0.5724, 0.8421], ["H", "2i", 0.0444, 0.1687, 0.05], ["H", "2i", 0.07, 0.8797, 0.0909], ["H", "2i", 0.094, 0.9185, 0.3536], ["H", "2i", 0.1374, 0.095, 0.4597], ["H", "2i", 0.1827, 0.3479, 0.3875], ["H", "2i", 0.1807, 0.3745, 0.2227], ["H", "2i", 0.1696, 0.6996, 0.6156], ["H", "2i", 0.239, 0.9437, 0.7497], ["H", "2i", 0.2785, 0.6593, 0.3087], ["H", "2i", 0.2951, 0.0499, 0.9752], ["H", "2i", 0.315, 0.6259, 0.5245], ["H", "2i", 0.4249, 0.7794, 0.6516], ["H", "2i", 0.4523, 0.4988, 0.7044], ["H", "2i", 0.4584, 0.0906, 0.6075], ["H", "2i", 0.4448, 0.2292, 0.142], ["Cu", "2i", 0.1327, 0.4116, 0.9145], ["C", "2i", 0.1574, 0.3711, 0.6622], ["C", "2i", 0.1533, 0.1382, 0.2753], ["C", "2i", 0.3177, 0.5302, 0.7083], ["C", "2i", 0.3054, 0.6683, 0.6203], ["C", "2i", 0.3443, 0.6539, 0.1205], ["C", "2i", 0.3547, 0.0541, 0.7856], ["C", "2i", 0.376, 0.7208, 0.2479], ["C", "2i", 0.3848, 0.1145, 0.911], ["C", "2i", 0.4463, 0.6946, 0.9064], ["C", "2i", 0.4663, 0.7416, 0.0391], ["C", "2i", 0.4775, 0.1373, 0.7064], ["O", "2i", 0.0243, 0.787, 0.0237], ["O", "2i", 0.0526, 0.3051, 0.7422], ["O", "2i", 0.1346, 0.3104, 0.5514], ["O", "2i", 0.1386, 0.0759, 0.1634], ["O", "2i", 0.2062, 0.5154, 0.0844]], "relaxed_in": "r²SCAN+rVV10", "starting_structure": "a measured one from the Crystallography Open Database"}, "ground_state": {"method": "r²SCAN+rVV10", "program": "our DFT code", "energy_above_hull_meV_per_atom": 148, "magnetic_order": "ferromagnetic", "kind_of_order_is_decided_in_this_method": false}, "notes_on_the_results": {"notes": ["The remaining notes are on the crystal's structure and ground state.", "Its volume ends 6% smaller than in the measured structure from which it began. The calculation leaves out thermal and zero-point expansion.", "The magnetic order is undecided, since the lowest states are too close to rank with confidence."]}, "run_times": {"this_property": ["Our DFT code, r²SCAN+rVV10 single point with Bader charges (70 atoms, 75 k-points, spin-polarised): 2.6 min on 16 vCPUs (AMD EPYC)."]}}